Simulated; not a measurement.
{"material": "Rh(111) on Hf-ended HfB₂(0001) (aluminium diboride structure)", "family": "metal films on ceramics with which they would react", "design": {"metal": "Rh(111)", "substrate": "HfB2(0001):Hf"}, "interface": "Rh(111) on Hf-ended HfB₂(0001) (aluminium diboride structure)", "metal_structure": "fcc", "model": "A clean film on a clean face, at 0 K. It is strained to a common cell with at least six of its atoms to a layer, and never to a smaller one or a multiple of that, even where the two lattices match, so it usually meets the face at many different sites. The work of adhesion is the work to part them, or twice the metal's surface energy if that is less. The contact angle follows from it by the Young–Dupré equation.", "method": "r²SCAN+rVV10 with PAW at 450 eV, in the DFT code. The learned potential PET-MAD searched for the face's reconstruction and the film's placing, and DFT relaxed the lowest that it found, with the ceramic's lower half held and the film's outer layers rigid. There is no dipole correction. Each material's crystal and surface energy, and an insulator's band edges, were calculated once beforehand, and aren't among this design's timed runs.", "check_against_measurements": {"summary": "This method failed its check. On 45 pairs that would react, changes in the work of adhesion were 1.3 J/m² from those of liquid drops, mostly read at second hand, where 0.45 was allowed and predicting none gives 0.94. Under half of the large changes had the right sign. The drops' works were divided by 0.78, for temperature. A real drop lies on the products of its reaction, while this film lies on the unreacted crystal. The angle was not scored, and the height and any barrier are unchecked.", "properties": {}}, "known_limit": "The work to part is the strained film's, while the metal's surface energy is the unstrained one. The contact angle, the cap on the work of adhesion and any interface energy therefore mix the two, and may be biased where the strain changes the film's area by over 5%, as it does in this cell. The size of that bias wasn't calculated.", "work_of_adhesion_J_per_m2": 5.34, "work_to_part_J_per_m2": 6.16, "work_to_part_before_sides_relax_J_per_m2": 6.39, "work_to_part_by_PET_MAD_J_per_m2": 5.68, "given_back_as_sides_relax_J_per_m2": {"film": 0.2, "ceramic": 0.04}, "contact_angle_degrees": 0, "metal_surface_energy_J_per_m2": 2.67, "ceramic_surface_energy_mean_of_both_faces_J_per_m2": 4.41, "first_layer_above_highest_ceramic_atom_angstrom": 2.25, "first_layer_to_nearest_ceramic_atom": {"Rh–Hf": {"least_angstrom": 2.48, "mean_angstrom": 2.6, "film_atoms": 9, "film_atoms_near_the_least": 9, "near_means_within_angstrom": 0.35}, "Rh–B": {"least_angstrom": 3.98, "mean_angstrom": 4.05, "film_atoms": 9, "film_atoms_near_the_least": 9, "near_means_within_angstrom": 0.35}}, "in_the_top_angstrom_of_a_cell_of_the_bare_face": "1 Hf", "area_angstrom2": 59.5, "film_principal_strains": [0.0313, 0.0313], "angle_as_laid_between_film_shortest_in_plane_bond_and_face_shortest_repeat_degrees": 19.1, "k_mesh": [4, 4, 1], "structure_relaxed_by_PET_MAD": {"cell_angstrom": [[-7.831, 2.713, 0.0], [-6.265, -5.425, 0.0], [0.0, 0.0, 28.344]], "elements": ["Hf", "Hf", "Hf", "Hf", "Hf", "Hf", "Hf", "B", "B", "B", "B", "B", "B", "B", "B", "B", "B", "B", "B", "B", "B", "Hf", "Hf", "Hf", "Hf", "Hf", "Hf", "Hf", "B", "B", "B", "B", "B", "B", "B", "B", "B", "B", "B", "B", "B", "B", "Hf", "Hf", "Hf", "Hf", "Hf", "Hf", "Hf", "B", "B", "B", "B", "B", "B", "B", "B", "B", "B", "B", "B", "B", "B", "Rh", "Rh", "Rh", "Rh", "Rh", "Rh", "Rh", "Rh", "Rh", "Rh", "Rh", "Rh", "Rh", "Rh", "Rh", "Rh", "Rh", "Rh", "Rh", "Rh", "Rh", "Rh", "Rh", "Rh", "Rh", "Rh", "Rh", "Rh", "Rh", "Rh", "Rh", "Rh", "Rh", "Rh", "Rh", "Rh"], "positions_angstrom": [[-10.909, -2.734, 14.077], [-9.399, 0.066, 14.072], [-7.817, -2.691, 14.086], [-6.261, 0.009, 14.074], [-4.742, -2.743, 14.075], [-3.15, 0.006, 14.093], [-7.821, 2.709, 14.089], [-4.694, 0.904, 12.351], [-9.39, -1.793, 12.371], [-7.831, -4.517, 12.373], [-6.268, -1.806, 12.352], [-12.521, -1.817, 12.369], [-3.145, -1.806, 12.37], [-7.829, 0.914, 12.352], [-9.386, -3.613, 12.357], [-7.833, -0.892, 12.365], [-6.269, -3.624, 12.354], [-4.704, -0.909, 12.367], [-10.962, -0.903, 12.382], [-1.573, -0.892, 12.356], [-6.256, 1.81, 12.365], [-10.961, -2.708, 10.623], [-9.4, 0.003, 10.624], [-7.832, -2.709, 10.619], [-6.265, 0.003, 10.618], [-4.697, -2.713, 10.623], [-3.133, 0.001, 10.62], [0.001, 0.003, 10.619], [-4.698, 0.904, 8.891], [-9.397, -1.808, 8.891], [-7.831, -4.521, 8.891], [-6.265, -1.808, 8.891], [-12.529, -1.808, 8.891], [-3.132, -1.808, 8.891], [-7.831, 0.904, 8.891], [-9.397, -3.617, 8.891], [-7.831, -0.904, 8.891], [-6.265, -3.617, 8.891], [-4.698, -0.904, 8.891], [-10.963, -0.904, 8.891], [-1.566, -0.904, 8.891], [-6.265, 1.808, 8.891], [-10.963, -2.713, 7.114], [-9.397, -0.0, 7.114], [-7.831, -2.713, 7.114], [-6.265, -0.0, 7.114], [-4.698, -2.713, 7.114], [-3.132, -0.0, 7.114], [0.0, 0.0, 7.114], [-4.698, 0.905, 5.5], [-9.396, -1.808, 5.5], [-7.83, -4.521, 5.5], [-6.264, -1.808, 5.5], [-12.529, -1.808, 5.5], [-3.132, -1.808, 5.5], [-7.83, 0.905, 5.5], [-9.398, -3.617, 5.5], [-7.832, -0.905, 5.5], [-6.265, -3.617, 5.5], [-4.699, -0.905, 5.5], [-10.964, -0.905, 5.5], [-1.567, -0.905, 5.5], [-6.265, 1.808, 5.5], [-14.148, -1.336, 16.284], [-11.821, 0.468, 16.393], [-16.032, -3.281, 16.293], [-11.657, -2.235, 16.398], [-9.398, -0.744, 16.42], [-13.601, -4.243, 16.254], [-16.787, -0.651, 16.298], [-14.547, 1.247, 16.255], [-18.83, -2.285, 16.256], [-15.659, -1.756, 18.532], [-13.527, 0.087, 18.533], [-17.731, -3.488, 18.549], [-13.117, -2.678, 18.546], [-10.967, -0.843, 18.572], [-15.128, -4.521, 18.539], [-18.326, -0.825, 18.538], [-16.13, 0.904, 18.55], [-20.356, -2.66, 18.536], [-17.225, -2.055, 20.656], [-15.137, -0.246, 20.656], [-13.049, 1.562, 20.656], [-14.615, -2.959, 20.656], [-12.527, -1.15, 20.656], [-10.438, 0.658, 20.656], [-12.005, -3.863, 20.656], [-9.916, -2.055, 20.656], [-7.828, -0.246, 20.656], [-14.093, -1.452, 22.844], [-12.005, 0.357, 22.844], [-16.181, -3.26, 22.844], [-11.482, -2.356, 22.844], [-9.394, -0.548, 22.844], [-13.571, -4.164, 22.844], [-16.703, -0.548, 22.844], [-14.615, 1.261, 22.844], [-18.791, -2.356, 22.844]]}, "structure_relaxed_by_DFT": {"cell_angstrom": [[-7.831, 2.713, 0.0], [-6.265, -5.425, 0.0], [0.0, 0.0, 28.344]], "elements": ["Hf", "Hf", "Hf", "Hf", "Hf", "Hf", "Hf", "B", "B", "B", "B", "B", "B", "B", "B", "B", "B", "B", "B", "B", "B", "Hf", "Hf", "Hf", "Hf", "Hf", "Hf", "Hf", "B", "B", "B", "B", "B", "B", "B", "B", "B", "B", "B", "B", "B", "B", "Hf", "Hf", "Hf", "Hf", "Hf", "Hf", "Hf", "B", "B", "B", "B", "B", "B", "B", "B", "B", "B", "B", "B", "B", "B", "Rh", "Rh", "Rh", "Rh", "Rh", "Rh", "Rh", "Rh", "Rh", "Rh", "Rh", "Rh", "Rh", "Rh", "Rh", "Rh", "Rh", "Rh", "Rh", "Rh", "Rh", "Rh", "Rh", "Rh", "Rh", "Rh", "Rh", "Rh", "Rh", "Rh", "Rh", "Rh", "Rh", "Rh", "Rh", "Rh"], "positions_angstrom": [[-10.912, -2.736, 14.096], [-9.4, 0.061, 14.093], [-7.82, -2.694, 14.101], [-6.263, 0.005, 14.087], [-4.743, -2.744, 14.096], [-3.15, 0.003, 14.107], [-7.823, 2.704, 14.104], [-4.692, 0.904, 12.368], [-9.394, -1.799, 12.383], [-7.83, -4.518, 12.393], [-6.268, -1.809, 12.369], [-12.523, -1.812, 12.382], [-3.139, -1.808, 12.382], [-7.83, 0.913, 12.369], [-9.391, -3.613, 12.37], [-7.833, -0.896, 12.384], [-6.266, -3.62, 12.369], [-4.701, -0.908, 12.385], [-10.963, -0.902, 12.392], [-1.57, -0.896, 12.37], [-6.258, 1.811, 12.384], [-10.963, -2.711, 10.641], [-9.397, 0.001, 10.642], [-7.831, -2.712, 10.639], [-6.264, 0.001, 10.639], [-4.698, -2.711, 10.641], [-3.131, 0.001, 10.639], [0.001, 0.003, 10.639], [-4.698, 0.904, 8.891], [-9.397, -1.808, 8.891], [-7.831, -4.521, 8.891], [-6.265, -1.808, 8.891], [-12.529, -1.808, 8.891], [-3.132, -1.808, 8.891], [-7.831, 0.904, 8.891], [-9.397, -3.617, 8.891], [-7.831, -0.904, 8.891], [-6.265, -3.617, 8.891], [-4.698, -0.904, 8.891], [-10.963, -0.904, 8.891], [-1.566, -0.904, 8.891], [-6.265, 1.808, 8.891], [-10.963, -2.713, 7.114], [-9.397, 0.0, 7.114], [-7.831, -2.713, 7.114], [-6.265, 0.0, 7.114], [-4.698, -2.713, 7.114], [-3.132, 0.0, 7.114], [0.0, 0.0, 7.114], [-4.698, 0.905, 5.5], [-9.396, -1.808, 5.5], [-7.83, -4.521, 5.5], [-6.264, -1.808, 5.5], [-12.529, -1.808, 5.5], [-3.132, -1.808, 5.5], [-7.83, 0.905, 5.5], [-9.398, -3.617, 5.5], [-7.832, -0.905, 5.5], [-6.265, -3.617, 5.5], [-4.699, -0.905, 5.5], [-10.964, -0.905, 5.5], [-1.567, -0.905, 5.5], [-6.265, 1.808, 5.5], [-14.16, -1.355, 16.337], [-11.837, 0.441, 16.42], [-16.05, -3.272, 16.344], [-11.653, -2.253, 16.414], [-9.408, -0.751, 16.431], [-13.611, -4.241, 16.316], [-16.765, -0.675, 16.342], [-14.551, 1.239, 16.315], [-18.829, -2.299, 16.314], [-15.66, -1.76, 18.562], [-13.52, 0.073, 18.557], [-17.748, -3.501, 18.57], [-13.105, -2.7, 18.568], [-10.965, -0.857, 18.596], [-15.142, -4.532, 18.559], [-18.318, -0.824, 18.559], [-16.126, 0.919, 18.572], [-20.357, -2.666, 18.569], [-17.225, -2.061, 20.672], [-15.137, -0.252, 20.672], [-13.048, 1.556, 20.672], [-14.615, -2.965, 20.672], [-12.526, -1.157, 20.672], [-10.438, 0.652, 20.672], [-12.004, -3.87, 20.672], [-9.916, -2.061, 20.672], [-7.828, -0.252, 20.672], [-14.092, -1.458, 22.859], [-12.004, 0.35, 22.859], [-16.181, -3.267, 22.859], [-11.482, -2.362, 22.859], [-9.394, -0.554, 22.859], [-13.57, -4.171, 22.859], [-16.703, -0.554, 22.859], [-14.615, 1.254, 22.859], [-18.791, -2.362, 22.859]]}, "work_of_adhesion_is_capped": "The calculated work to part is larger than the metal's own work of cohesion, so the work of adhesion is the latter. The work to part is the interface's, and a margin of under about 0.1 J/m² doesn't settle which would break first.", "notes_on_the_results": {"warnings": ["By PET-MAD's energies of known phases, these two would react, by 0.25 eV an atom. This is their contact before any new phase has grown."]}, "run_times": ["search of a film's placings with PET-MAD (99 atoms): 60 s on 16 vCPUs (AMD EPYC).", "r²SCAN+rVV10 relaxation of a slab, 5 runs (36 to 99 atoms): 50 to 420 s each on 16 vCPUs (Intel Xeon)."]}